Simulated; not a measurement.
{"formula": "La2Pd5Sn", "space_group": "I4mm", "property": "plasma frequency and Fermi velocity", "method": {"name": "r²SCAN", "program": "The DFT code and BoltzTraP2 26.3.1", "known_error": "In our tests on 28 metals, its plasma frequencies missed the measured ones by 13% in the median and were mostly too high, most of all in the magnets Fe and FeSn, at 1.7 and 2.6 times the measured."}, "notes": ["BoltzTraP2 interpolated the bands from 126 irreducible k-points. The sums over the Fermi surface are at 300 K, without spin–orbit coupling. The plasma frequency is Drude's, unscreened. All electrons are taken to have one mean free path λ, which isn't calculated. Correlations that make electrons heavier are left out."], "values": {"plasma_frequency_eV": 1.77, "rms_fermi_velocity_1e5_m_per_s": 4.77, "resistivity_times_mean_free_path_1e-16_ohm_m2": 83.0, "lowest_plasma_frequency_eV": 1.61, "highest_plasma_frequency_eV": 2.05, "resistivity_times_mean_free_path_along_best_axis_1e-16_ohm_m2": 55.8, "resistivity_times_mean_free_path_along_worst_axis_1e-16_ohm_m2": 110}, "structure": {"cell": {"a": 6.331, "c": 8.419}, "sites": [["La", "4b", 0, 0.5, 0], ["Pd", "2a", 0, 0, 0.0096], ["Pd", "8c", 0.2138, 0.2138, 0.2616], ["Sn", "2a", 0, 0, 0.6833]], "relaxed_in": "r²SCAN", "starting_structure": "a calculated one from the Alexandria database"}, "ground_state": {"method": "r²SCAN", "program": "dft", "energy_above_hull_meV_per_atom": 89, "magnetic_order": "none"}, "notes_on_the_results": {"notes": ["The plasma frequency is 1.61 eV in the ab plane and 2.05 along c, with a root mean square of 1.77. On their own k-mesh, these sums have 0.11 states per eV and atom at the Fermi level.", "The resistivity times λ is 110 × 10⁻¹⁶ Ω m² in the ab plane and 55.8 along c, with a harmonic mean of 83.0."]}, "run_times": {"this_property": ["r²SCAN single point with band energies, 2 runs (8 atoms, 7×7×7 k-mesh): 18 s (bands at 50 k-points) and 30 s (bands at 126 k-points) on 4 vCPUs (AMD EPYC).", "r²SCAN single point with band energies (8 atoms, 7×7×7 k-mesh, bands at 320 k-points): 26 s on 16 vCPUs (AMD EPYC).", "BoltzTraP2, band interpolation and Boltzmann transport, 2 runs (8 atoms): 5 s (4 bands, 50 irreducible k-points) and 6 s (5 bands, 126 irreducible k-points) on 4 vCPUs (AMD EPYC).", "Together these used 11 vCPU-minutes."]}}